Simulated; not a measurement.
{"formula": "MoCr", "space_group": "Pm-3m", "property": "orbital make-up of the electronic states", "method": {"name": "r²SCAN, with Löwdin's projections of the states", "program": "our DFT code", "known_error": "In our tests on 61 crystals, our DFT code and VASP agreed within 0.05 eV on a centre and 1 point on a share nine times in ten, but another choice of orbitals often changes a share by 10 to 60% of itself, and typically moves a centre by 0.1 eV, or by 0.3 for an early metal's d and 0.7 for a metal's p."}, "notes": ["Our DFT code projects the states on free atoms' orbitals, made orthogonal by Löwdin's method, and our own script averages over energy, so counts and shares are approximate.", "A shell's centre is the mean energy of the middle 80% of its filled states, over all its element's atoms, and its marks are the means around their 10% and 90% points. Its count includes its share of the bonds, so a formally empty shell has one too.", "Energies are from the Fermi level, and states are counted down to −17 eV. A shell may have gaps between its marks, so its centre is a mean and needn't be a level. Weight in a distant band can pull a mark far out, and the centre too.", "Densities of states are of both spins, and are converged to about 5%, except beside narrow peaks and in dips. Those at the Fermi level are averaged over about 0.1 eV, so beside a steep edge they take in its tail.", "The rest of the states lies in shells that aren't named, such as most elements' outer s, or in no orbital, as between the atoms. Most metals' empty p shells aren't projected on, so their neighbours' counts and shares take in part of that weight.", "The remaining notes are on the crystal's structure and ground state.", "r²SCAN puts the magnetic metals Cr, Fe and Co too low in energy beside many of their compounds, so one that has been made can seem unstable, most of all where that element is among its competing phases."], "caution": "The crystal's structure or ground state is in some doubt; see the notes after the results.", "structure": {"cell": {"a": 3.012}, "sites": [["Mo", "1a", 0, 0, 0], ["Cr", "1b", 0.5, 0.5, 0.5]], "relaxed_in": "r²SCAN", "starting_structure": "a calculated one from the Alexandria database"}, "values": {"filled_shells": {"Mo 4d": {"electrons_per_atom": 5.2, "centre_eV": -2.98, "lower_mark_eV": -4.7, "upper_mark_eV": -1.2}, "Cr 3d": {"electrons_per_atom": 5.1, "centre_eV": -2.32, "lower_mark_eV": -4.2, "upper_mark_eV": -0.9}}, "states_at_the_fermi_level_per_eV_per_atom": 0.51, "mean_states_per_eV_per_atom_in_ranges_from_the_fermi_level": {"−1.5 to 0 eV": 0.81, "−0.3 to 0 eV": 0.43, "0 to 0.3 eV": 0.57, "0 to 1.5 eV": 1.33}, "shares_at_the_fermi_level_percent": {"Cr 3d": 45, "Mo 4d": 43, "the rest": 12}, "states_at_the_fermi_level_per_eV_per_atom_of_its_element": {"Mo 4d": 0.44, "Cr 3d": 0.46}}, "ground_state": {"method": "r²SCAN", "program": "our DFT code", "energy_above_hull_meV_per_atom": 177, "magnetic_order": "ferrimagnetic"}, "notes_on_the_results": {"notes": ["Within 1.5 eV of the Fermi level the density of states, per eV and atom and averaged over about 0.1 eV, is highest (2.34) at +1.15 eV. Within 1.5 eV of the Fermi level it is lowest (0.39) at −0.35 eV.", "The remaining notes are on the crystal's structure and ground state.", "Another structure of this formula, one from the Materials Project in space group Cmmm, lies 50 meV per atom below the crystal.", "DFT often gives a metal weak moments that the real one lacks, so this one's may not be real."]}, "run_times": {"this_property": ["Our DFT code, r²SCAN single point with density of states (2 atoms, 12×12×12 k-mesh, 22×22×22 k-mesh for the density of states, spin-polarised): 14 s on 4 vCPUs (AMD EPYC)."]}}